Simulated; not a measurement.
{"formula": "MoCl3", "space_group": "P-31c", "property": "dielectric response", "method": {"name": "r²SCAN+U+rVV10 (U = 2.7 eV on Mo) finite displacements for the vibrations and the Born charges, by forces and Berry phases, and HSE06 perturbation theory for the electronic permittivity, at 0 K, in its magnetic order and averaged over that order's domains", "program": "dft", "known_error": "In our tests of this method on magnetic insulators in which HSE06 gave a value, most of them with a U, the electronic permittivity was typically 5% from the measured one (12 crystals, whose mean errors reached 10%), and the static one typically 7% (15, many measured at room temperature, whose mean errors reached 21%), but no tested crystal was made of layers or chains or had a moment on a 4d or 5d metal."}, "notes": ["The indices and the reflectance, at normal incidence, hold well below the gap and above the vibrations, and the polarisability is by Clausius and Mossotti's relation. A single permittivity is a mean over directions, and the single index and the reflectance follow from the mean electronic permittivity. The principal indices are listed lowest first, and the birefringence is their spread.", "Tensors have x along a and y in the plane of a and b, and a Born tensor is that of the atom at its site's listed position, with a row for each direction of the field. An element's sites are numbered in the structure's order.", "The listed frequencies are harmonic, at Γ and transverse, with each degenerate set given once. Stability away from Γ wasn't calculated.", "The remaining notes are on the crystal's structure and ground state.", "r²SCAN+U+rVV10 can choose the wrong magnetic order, or give one to a crystal that really has none."], "caution": "Some of these results are doubtful; see the notes after them.", "values": {"static_permittivity": 4.86, "electronic_permittivity": 3.75, "ionic_permittivity": 1.11, "refractive_index": 1.94, "principal_refractive_indices": [1.769, 2.014, 2.014], "birefringence": 0.244, "reflectance_below_the_gap": 0.102, "electronic_polarisability_Å3_per_formula_unit": 11.1, "static_permittivity_tensor": [[5.56, 0, 0], [0, 5.56, 0], [0, 0, 3.45]], "electronic_permittivity_tensor": [[4.06, 0, 0], [0, 4.06, 0], [0, 0, 3.13]], "born_charges_e": [{"site": "Mo1", "mean": 2.7, "tensor": [[3.18, 0, 0], [0, 3.18, 0], [0, 0, 1.74]]}, {"site": "Mo2", "mean": 2.68, "tensor": [[3.16, 0, 0], [0, 3.16, 0], [0, 0, 1.73]]}, {"site": "Cl", "mean": -0.9, "tensor": [[-0.49, 0.01, -0.36], [0.01, -1.62, 0.01], [-0.3, 0, -0.58]]}], "infrared_active_frequencies_cm-1": [106, 113, 119, 137, 148, 252, 261, 263, 288, 303, 326], "permittivity_that_each_adds": [0.0, 0.0, 0.0, 0.0, 0.03, 0.01, 0.2, 0.0, 0.75, 0.01, 0.11], "other_optical_frequencies_cm-1": [26, 52, 103, 111, 121, 138, 143, 145, 149, 252, 263, 264, 283, 287, 289, 291, 292, 304, 344], "highest_polar_longitudinal_frequency_cm-1": 342}, "structure": {"cell": {"a": 6.193, "c": 11.684}, "sites": [["Mo", "2a", 0, 0, 0.25], ["Mo", "2c", "1/3", "2/3", 0.25], ["Cl", "12i", 0.0106, 0.3335, 0.1293]], "relaxed_in": "r²SCAN+U+rVV10 (U = 2.7 eV on Mo)", "starting_structure": "a measured one from the Crystallography Open Database"}, "ground_state": {"method": "r²SCAN+U+rVV10", "program": "dft", "energy_above_hull_meV_per_atom": 0, "magnetic_order": "antiferromagnetic"}, "notes_on_the_results": {"notes": ["Those differ slightly, which adds to the error of any difference between the runs, and can by itself fail a check.", "Perturbation theory here doesn't take r²SCAN with spin, so the electronic permittivity is HSE06's, on the same structure. The field's k-mesh was a little too coarse. So HSE06's response is corrected by half of the change that PBEsol+U shows from that mesh to a converged one, since HSE06's electronic permittivity changed by about that share in our tests. Uncorrected, the mean electronic permittivity is 3.72.", "Of the 1.11 that the ions add to the mean permittivity, 0.75 comes from the vibration at 288 cm⁻¹ (kinetic energy 60% Cl and 40% Mo), 0.20 from that at 261 cm⁻¹ (97% Cl) and 0.11 from that at 326 cm⁻¹ (54% Cl and 46% Mo). The polar vibrations' mean frequency, weighted by what each adds and taken over inverse squares, is 286 cm⁻¹. That leaves out those under 261 cm⁻¹, which together add only 0.04.", "The lowest optical vibration's kinetic energy is 51% Cl and 49% Mo, and the highest one's 55% Cl and 45% Mo.", "The structure's symmetry forbids piezoelectricity.", "For comparison, the crystal was relaxed again and calculated wholly in PBEsol, with a U of 4.38 eV on Mo, without dispersion forces. Its volume there is 8.4% larger. Its gap on the k-mesh is then 3.64 eV. That gives a mean electronic permittivity of 3.48 and a static one of 4.37, with the lowest vibration at 9 cm⁻¹. That relaxation, and any run in PBEsol with phonons or Berry phases, count in this record's times, but not in its values.", "The remaining notes are on the crystal's structure and ground state.", "Its volume ends 9% larger than in the measured structure from which it began, which is beyond the usual error.", "The crystal's relaxation began in space group C2/c with 16 atoms in the primitive cell, and ended within 0.03 Å of the higher symmetry of space group P-31c.", "A U works against bonds between atoms of Mo or W, and favours moments in their place. In this crystal, atoms of Mo or W have moments, and their polyhedra share edges or faces. Not all such neighbours really bond. But if these do, their moments, their couplings and the gap may be false, and a form with shorter bonds may be more stable.", "The gap in r²SCAN+U+rVV10 may be too narrow, but a U on Mo or W can also open a gap in a crystal that is really a metal."]}, "run_times": {"this_property": ["r²SCAN+U+rVV10 finite-difference Γ-point phonons with their ground state (16 atoms, 32 k-points, spin-polarised): 6.2 min on 16 vCPUs (AMD EPYC).", "r²SCAN+U+rVV10 single point with Berry-phase polarisation, 27 runs (16 atoms, 32 k-points, spin-polarised): 9 to 19 s each on 16 vCPUs (AMD EPYC), summing to 6.3 min.", "HSE06 single point (16 atoms, 8 k-points, spin-polarised): 30 s on 16 vCPUs (AMD EPYC).", "HSE06 DFPT permittivity and Born charges with their ground state (16 atoms, 8 k-points, spin-polarised): 15 min on 32 vCPUs (AMD EPYC).", "PBEsol+U single point (16 atoms, 32 k-points, spin-polarised): 16 s on 4 vCPUs (AMD EPYC).", "PBEsol+U single point (16 atoms, 108 k-points, spin-polarised): 17 s on 16 vCPUs (AMD EPYC).", "PBEsol+U single point with band energies, 6 runs (16 atoms, 108 k-points, spin-polarised): from 24 s (bands at 30 k-points) to 54 s (bands at 102 k-points) on 16 vCPUs (AMD EPYC), summing to 3.6 min.", "PBEsol+U DFPT permittivity and Born charges with their ground state (16 atoms, 8 k-points, spin-polarised): 48 s on 16 vCPUs (AMD EPYC).", "PBEsol+U DFPT permittivity and Born charges with their ground state (16 atoms, 32 k-points, further k-points of its own for the field's response, spin-polarised): 46 s on 16 vCPUs (AMD EPYC).", "PBEsol+U relaxation, 3 runs (16 atoms, spin-polarised): from 8 s (24 k-points, 2 steps) to 23 s (32 k-points, 8 steps) on 16 vCPUs (AMD EPYC), summing to 52 s.", "PBEsol+U DFPT Γ-point phonons, permittivity and Born charges with their ground state (16 atoms, 24 k-points, further k-points of its own for the field's response, spin-polarised): 90 s on 16 vCPUs (AMD EPYC).", "Together these used 13 vCPU-hours."]}}